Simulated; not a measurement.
{"formula": "CaTa4O11", "space_group": "P6_322", "property": "lattice thermal conductivity", "of": {"temperature_K": 600}, "method": {"name": "the phonons' Boltzmann equation with three-phonon, four-phonon and isotope scattering, and wave-like tunnelling between branches, on forces from r²SCAN", "program": "The DFT code, phono3py 4.13 and FourPhonon 1.3, with our own scripts for the force constants", "known_error": "In our test of r²SCAN near 300 K on 7 crystals with such strongly damped phonons, it was typically a factor of 1.4 from the measured value, and mostly too low."}, "notes": ["The conductivity is a mean over directions, for the perfect lattice as it is at 0 K, whether or not that survives to this temperature.", "The force constants were fitted to the forces in 46 randomly displaced supercells, with Born charges found by perturbation theory with r²SCAN.", "The strongest bonds set the cubic forces' share, which says little of a loosely held atom.", "The carriers' medians are weighted by the heat that each mode carries, and that of the free path needn't be the product of the other two. These medians follow whichever modes still carry the heat, so more scattering can raise them.", "Branches are counted from the lowest at each wavevector.", "The phonons' mesh has 147 wavevectors, and a listed mode's share of the heat is that of all its equivalent wavevectors together. The modes nearest Γ also stand for the longer waves that the mesh misses, so their shares, and those of the lowest frequencies, depend on the mesh. The four-phonon rates are sampled at random, so the lifetime and share of a mode that is scattered mostly that way can be far off.", "Tunnelling between branches is in the conductivity, and is left out of the shares of the heat and of the medians. Tunnelling isn't calculated again for any figure in grains, with one isotope or without four-phonon scattering.", "The grains' walls are taken to scatter every phonon.", "Wavevectors q are in the reciprocal axes of the conventional cell.", "The values leave out spin–orbit coupling.", "The remaining notes are on the crystal's structure and ground state.", "In a wide-gap oxide of Ti, V, Nb, Ta, Mo or W, the gap in r²SCAN is typically 0 to 15% below the measured edge of absorption, by our tests.", "With spin–orbit coupling a gap in r²SCAN is usually too narrow, so it needn't be nearer the real one than the gap without."], "caution": "Some of these results are doubtful; see the notes after them.", "values": {"conductivity_W_per_m_K": 1.7, "conductivity_by_axis_W_per_m_K": {"a": 1.4, "b": 1.4, "c": 2.3}, "isotopically_pure_conductivity_W_per_m_K": 1.7, "conductivity_in_100_nm_grains_W_per_m_K": 1.6, "lattice_thermal_diffusivity_mm2_per_s": 0.59, "isochoric_heat_capacity_MJ_per_m3_K": 2.95, "heat_carriers": {"median_free_path_nm": 10, "median_speed_km_per_s": 2.8, "median_lifetime_ps": 2.4, "percent_of_heat_capacity_that_carries_half_the_heat": 0.52}, "frequency_below_which_heat_is_carried_cm-1": {"50%": 62, "90%": 332}, "percent_of_heat_by_frequency_cm-1": {"0 to 100": 73, "100 to 200": 10, "200 to 300": 4, "300 to 400": 4, "400 to 500": 3, "500 to 600": 2, "over 600": 3}, "percent_of_heat_by_branch": {"1": 15, "2": 23, "3": 10, "4": 4, "5": 17, "6": 2, "7 to 96": 30}, "modes_that_carry_the_most_heat": [{"branch": 5, "at": "q = (1/7, 0, 1/3)", "equivalent_wavevectors": 12, "frequency_cm-1": 75, "speed_km_per_s": 4.7, "lifetime_ps": 2.5, "percent_of_heat": 8.5}, {"branch": 2, "at": "q = (1/7, 0, 0)", "equivalent_wavevectors": 6, "frequency_cm-1": 30, "speed_km_per_s": 3.2, "lifetime_ps": 9.0, "percent_of_heat": 7.8}, {"branch": 5, "at": "q = (0, 0, 1/3)", "equivalent_wavevectors": 2, "frequency_cm-1": 62, "speed_km_per_s": 6.4, "lifetime_ps": 4.6, "percent_of_heat": 6.5}, {"branch": 3, "at": "q = (1/7, 0, 0)", "equivalent_wavevectors": 6, "frequency_cm-1": 49, "speed_km_per_s": 4.7, "lifetime_ps": 3.4, "percent_of_heat": 6.2}, {"branch": 2, "at": "q = (0, 0, 1/3)", "equivalent_wavevectors": 2, "frequency_cm-1": 32, "speed_km_per_s": 3.4, "lifetime_ps": 14, "percent_of_heat": 5.8}, {"branch": 2, "at": "q = (1/7, 0, 1/3)", "equivalent_wavevectors": 12, "frequency_cm-1": 43, "speed_km_per_s": 2.8, "lifetime_ps": 3.8, "percent_of_heat": 4.6}, {"branch": 1, "at": "q = (1/7, 0, 1/3)", "equivalent_wavevectors": 12, "frequency_cm-1": 37, "speed_km_per_s": 2.9, "lifetime_ps": 3.5, "percent_of_heat": 4.6}, {"branch": 1, "at": "q = (0, 0, 1/3)", "equivalent_wavevectors": 2, "frequency_cm-1": 28, "speed_km_per_s": 2.8, "lifetime_ps": 16, "percent_of_heat": 4.2}], "heat_capacity_weighted_anharmonic_linewidth_percent_of_frequency": 7.4, "cubic_forces_at_classical_thermal_displacements_percent_of_harmonic": 18, "four_phonon_percent_of_heat_carrying_phonons_scattering": 22, "tunnelling_percent_of_conductivity": 51}, "structure": {"cell": {"a": 6.221, "c": 12.287}, "sites": [["Ca", "2c", "1/3", "2/3", 0.25], ["Ta", "2d", "1/3", "2/3", 0.75], ["Ta", "6g", 0.6415, 0, 0], ["O", "4f", "1/3", "2/3", 0.034], ["O", "6g", 0.2457, 0, 0], ["O", "12i", 0.0545, 0.4343, 0.6557]], "relaxed_in": "r²SCAN", "starting_structure": "a measured one from the Crystallography Open Database"}, "ground_state": {"method": "r²SCAN", "program": "dft", "energy_above_hull_meV_per_atom": 0, "magnetic_order": "none"}, "notes_on_the_results": {"notes": ["The conductivity would be 18% higher without four-phonon scattering, and unchanged in the relaxation-time approximation.", "Our own correction for the longest sound waves, which phono3py's mesh samples poorly, gives 10% of the conductivity.", "At 600 K its phonons are strongly damped. Heat then also shifts their frequencies, which is left out, and can change the value by a third or more.", "A separate calculation of its harmonic spectrum, by frozen waves, found no imaginary mode at its own wavevectors."]}, "run_times": {"this_property": ["Drawing of randomly displaced supercells: 3 s on 4 vCPUs (AMD EPYC).", "r²SCAN single point, 44 runs: from 14 s (96 atoms, 4 k-points) to 2.2 min (160 atoms, 6 k-points) on 16 vCPUs, summing to 24 min.", "r²SCAN single point, 6 runs: from 29 s (96 atoms, 2 k-points) to 36 s (128 atoms, 1 k-point) on 4 vCPUs (AMD EPYC), summing to 3.1 min.", "r²SCAN DFPT permittivity and Born charges with their ground state (32 atoms, 32 k-points, 32-point k-mesh for the field's response in a reduced basis): 5.7 min on 16 vCPUs (Intel Xeon).", "phono3py and FourPhonon, phonon Boltzmann transport with three-phonon scattering and randomly sampled four-phonon processes, after a fit of force constants to given forces (32 atoms, 147 three-phonon q-points): 5.8 min on 16 vCPUs (AMD EPYC).", "Together these used 9.6 vCPU-hours."]}}